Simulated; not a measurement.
{"formula": "PtTe0.48Se1.52", "space_group": "P-3m1", "property": "random alloy", "of": {"alloy": "Pt(Te1-xSex)2", "x": 0.76}, "method": {"name": "r²SCAN+rVV10 on a special quasirandom cell of 75 atoms, at 0 K and without the entropy of mixing", "program": "The DFT code, and icet 4.0 for the arrangement", "known_error": "We have no test on such alloys, and in our tests on eight alloys of two metals, the mixing energy missed the measured or fitted one by 17 meV per atom on average, and by 48 in Cu–Au."}, "notes": ["Those differ slightly, which adds to the error of any difference between the runs, and can by itself fail a check.", "Neither end member was found to have moments, and the cell was calculated without spin.", "The distances are means over each shared site's 3 nearest atoms.", "The formation energy is relative to fcc Pt, trigonal Se and trigonal Te.", "Our list of phases has no other structure of this formula, so none was compared."], "structure": {"cell": {"a": 3.806, "c": 5.286}, "sites": [["Pt", "1a", 0, 0, 0], [{"Te": 0.24, "Se": 0.76}, "2d", "1/3", "2/3", 0.2486]], "relaxed_in": "r²SCAN+rVV10", "starting_structure": "one between the relaxed PtTe2 and PtSe2, both begun in the structure of PtTe2, which is a measured one from the Crystallography Open Database"}, "values": {"mixing_energy_meV_per_atom": 17.4, "interaction_parameter_eV_per_shared_site": 0.143, "formation_energy_eV_per_atom": -0.421, "density_g_per_cm3": 9.42, "volume_Å3_per_atom": 22.11, "volume_above_vegards_law_percent": 0.3, "mean_nearest_neighbour_distances_Å": {"Pt–Te": 2.65, "Pt–Se": 2.53}}, "ground_state": {"method": "r²SCAN+rVV10", "program": "dft", "energy_above_hull_meV_per_atom": 17}, "notes_on_the_results": {"notes": ["The mixing energy takes the end members on the cell's own k-points, and would be 17.6 meV per atom with them on their usual meshes. In our tests on small cells of metals, the k-points left errors of up to 4 meV per atom in the mixing energy.", "The structure is the supercell's average, in PtTe2's symmetry, and the atoms lie up to 0.20 Å from its sites. A learned potential took the relaxation's first steps, and DFT finished it."]}, "run_times": {"this_property": ["r²SCAN+rVV10 single point, 11 runs (3 atoms): from 4 s (144 k-points, spin-polarised) to 9 s (525 k-points, spin-polarised, light settings) on 4 vCPUs, summing to 69 s.", "r²SCAN+rVV10 single point, 3 runs: from 12 s (3 atoms, 1,500 k-points) to 5.0 min (75 atoms, 60 k-points) on 16 vCPUs (AMD EPYC), summing to 5.5 min.", "r²SCAN+rVV10 relaxation, 7 runs (3 atoms): from 7 s (245 k-points, 6 steps) to 58 s (3,757 k-points, 6 steps) on 4 vCPUs, summing to 1.9 min.", "r²SCAN+rVV10 relaxation, 2 runs (6 steps): 14 s (3 atoms, 3,888 k-points) and 2.5 min (75 atoms, 2×2×2 k-mesh) on 16 vCPUs (AMD EPYC).", "r²SCAN+rVV10 single point with band energies, 4 runs (3 atoms): from 4 s (25 k-points, bands at 6 k-points) to 11 s (864 k-points, bands at 389 k-points) on 4 vCPUs (AMD EPYC), summing to 29 s.", "r²SCAN+rVV10 single point with band energies (3 atoms, 864 k-points, bands at 1,251 k-points): 11 s on 16 vCPUs (AMD EPYC).", "r²SCAN+rVV10 single point with density of states (3 atoms, 2,156 k-points): 14 s on 4 vCPUs (Intel Xeon Platinum 8488C).", "r²SCAN+rVV10+SOC single point with density of states (3 atoms, 2,156 k-points): 9 s on 16 vCPUs (AMD EPYC).", "The learned potential PET-MAD, first guess at the structure, which DFT may not use (3 atoms): 10 s on 4 vCPUs (AMD EPYC).", "The learned potential PET-MAD, relaxations of the shaken end members, with the choice of their supercell (75 atoms): 42 s on 4 vCPUs (AMD EPYC).", "HSE06 single point with band energies (3 atoms, 240 k-points, bands at 6 k-points): 48 s on 16 vCPUs (AMD EPYC).", "HSE06 single point with band energies, 2 runs (3 atoms, bands at 6 k-points): 9 s (25 k-points) and 12 s (245 k-points) on 16 vCPUs (AMD EPYC).", "icet and the learned potential PET-MAD, search for a special quasirandom structure, and its relaxation to start DFT from (75 atoms): 50 s on 4 vCPUs (AMD EPYC).", "r²SCAN+rVV10+SOC single point with band energies (3 atoms, 25 k-points, bands at 6 k-points): 7 s on 4 vCPUs (AMD EPYC).", "Together these used 3.0 vCPU-hours.", "Of these, the runs added for a random alloy's supercell (methods run: r²SCAN+rVV10, a learned potential, HSE06, r²SCAN+rVV10+SOC) used 2.9 vCPU-hours.", "A calculation may also rest on runs that weren't added for it.", "Its runs, timed or not, include those on its pure end members."]}}